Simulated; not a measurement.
{"formula": "YZn2Sn", "space_group": "P4/mmm", "property": "electric field gradients and quadrupole couplings", "method": {"name": "r²SCAN", "program": "dft", "known_error": "In our tests on 74 crystals, 83 quadrupole couplings of various elements lay typically 10% from the measured ones, and within 25% four times in five, though small ones can be far off."}, "notes": ["The gradients are for atoms at rest. Vzz is the tensor's principal value of largest size. A coupling is the size of eQVzz/h, for the isotope's tabulated quadrupole moment Q (Stone, IAEA, INDC(NDS)-0833, 2021).", "Spin–orbit coupling is left out, which can move the gradients at and beside Sn. In our tests it moved some heavy elements' by next to nothing, and Bi's in Bi₂Se₃ by over half.", "The remaining notes are on the crystal's structure and ground state.", "r²SCAN puts grey tin, the reference for Sn, about 0.1 eV per atom too far below white tin, the metal (against the real difference in Mehl et al., arXiv:2010.07168). So a metal's formation energy can be about 0.1 eV too high for each Sn atom, as our fit to measured intermetallics also finds, with a wide scatter. That changes its energy above the hull only where elemental Sn is a competing phase."], "caution": "Some of these results are doubtful; see the notes after them.", "values": {"sites": {"Y": {"Vzz_1e21_V_per_m2": -1.09, "asymmetry": 0.0}, "Zn": {"Vzz_1e21_V_per_m2": 2.74, "asymmetry": 0.33, "Vzz_axis": "at right angles to c", "isotope": "67Zn", "quadrupole_coupling_size_MHz": 8.07, "highest_NQR_line_MHz": 2.37}, "Sn": {"Vzz_1e21_V_per_m2": 19.9, "asymmetry": 0.0}}}, "structure": {"cell": {"a": 4.337, "c": 4.353}, "sites": [["Y", "1a", 0, 0, 0], ["Zn", "2e", 0, 0.5, 0.5], ["Sn", "1c", 0.5, 0.5, 0]], "relaxed_in": "r²SCAN", "starting_structure": "a calculated one from the Alexandria database"}, "ground_state": {"method": "r²SCAN", "program": "dft", "energy_above_hull_meV_per_atom": 125, "magnetic_order": "none"}, "notes_on_the_results": {"notes": ["At Y and Sn, a coarser mesh of k-points may change the gradient by up to a quarter, or by 0.04 × 10²¹ V/m² where it is small."]}, "run_times": {"this_property": ["r²SCAN single point with electric field gradients (4 atoms, 11,664 k-points): 28 s on 16 vCPUs (Intel Xeon).", "r²SCAN single point with electric field gradients (4 atoms, 4,704 k-points): 27 s on 4 vCPUs (Intel Xeon).", "Together these used 9.3 vCPU-minutes."]}}